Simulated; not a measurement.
{"formula": "LaAuSnTe3", "space_group": "Cmcm", "property": "orbital make-up of the electronic states", "method": {"name": "r²SCAN+rVV10, with Löwdin's projections of the states", "program": "our DFT code", "known_error": "In our tests on 61 crystals, our DFT code and VASP agreed within 0.05 eV on a centre and 1 point on a share nine times in ten, but another choice of orbitals often changes a share by 10 to 60% of itself, and typically moves a centre by 0.1 eV, or by 0.3 for an early metal's d and 0.7 for a metal's p."}, "notes": ["Our DFT code projects the states on free atoms' orbitals, made orthogonal by Löwdin's method, and our own script averages over energy, so counts and shares are approximate.", "A shell's centre is the mean energy of the middle 80% of its filled states, over all its element's atoms, and its marks are the means around their 10% and 90% points. Its count includes its share of the bonds, so a formally empty shell has one too.", "Energies are from the valence-band top, and states are counted down to −12 eV, or −17 for La 5d, Sn 5s, Sn 5p, Te 5s and Te 5p. A shell may have gaps between its marks, so its centre is a mean and needn't be a level. Weight in a distant band can pull a mark far out, and the centre too.", "The shares of the highest filled and the lowest empty state are means over any states that are degenerate with them. Those within 0.3 eV can differ, since a flatter band nearby can outweigh that state.", "The rest of the states lies in shells that aren't named, such as most elements' outer s, or in no orbital, as between the atoms. Most metals' empty p shells aren't projected on, so their neighbours' counts and shares take in part of that weight.", "The d shell of La is wide enough to take in part of the neighbours' states, so its weight in the filled states can be too high.", "The f shell of La is empty in the free atom, so its count is mixed in from other states, and its weight in the filled states depends much on the projection.", "These states are calculated without spin–orbit coupling, which would split Au 5d, Sn 5p and Te 5p.", "The remaining notes are on the crystal's structure and ground state.", "Without spin–orbit coupling, a narrow gap in r²SCAN+rVV10 of a compound of Sb, Te, Hg or Tl can be too wide as well as too narrow."], "structure": {"cell": {"a": 4.336, "b": 14.799, "c": 11.475}, "sites": [["La", "4a", 0, 0, 0], ["Au", "4c", 0, 0.474, 0.25], ["Sn", "4c", 0, 0.7724, 0.25], ["Te", "4c", 0, 0.0961, 0.25], ["Te", "8f", 0, 0.3478, 0.0694]], "relaxed_in": "r²SCAN+rVV10", "starting_structure": "a calculated one from the Open Quantum Materials Database"}, "values": {"filled_shells": {"La 5d": {"electrons_per_atom": 2.0, "centre_eV": null, "lower_mark_eV": null, "upper_mark_eV": -1.0}, "La 4f": {"electrons_per_atom": 0.2, "centre_eV": -1.47, "lower_mark_eV": -4.7, "upper_mark_eV": -0.4}, "Au 5d": {"electrons_per_atom": 9.7, "centre_eV": -4.25, "lower_mark_eV": -4.9, "upper_mark_eV": -2.2}, "Sn 5s": {"electrons_per_atom": 1.9, "centre_eV": -6.36, "lower_mark_eV": -8.7, "upper_mark_eV": -1.5}, "Sn 5p": {"electrons_per_atom": 1.8, "centre_eV": null, "lower_mark_eV": null, "upper_mark_eV": -1.6}, "Te 5s": {"electrons_per_atom": 1.8, "centre_eV": -11.15, "lower_mark_eV": -11.7, "upper_mark_eV": -7.8}, "Te 5p": {"electrons_per_atom": 4.4, "centre_eV": -2.56, "lower_mark_eV": -5.2, "upper_mark_eV": -0.8}}, "shares_within_0.3_eV_of_the_valence_band_top_percent": {"Te 5p": 65, "Au 5d": 12, "La 5d": 6, "Sn 5s": 5, "La 4f": 4, "Sn 5p": 3, "the rest": 4}, "shares_within_0.3_eV_of_the_conduction_band_bottom_percent": {"Sn 5p": 44, "Te 5p": 19, "La 5d": 18, "Au 5d": 3, "Sn 5s": 2, "La 4f": 2, "the rest": 13}, "shares_of_the_highest_filled_state_percent": {"Te 5p": 61, "Au 5d": 11, "Sn 5s": 9, "La 5d": 8, "La 4f": 4, "Sn 5p": 1, "the rest": 4}, "shares_of_the_lowest_empty_state_percent": {"Sn 5p": 45, "La 5d": 17, "Te 5p": 17, "Au 5d": 3, "Sn 5s": 2, "the rest": 15}}, "ground_state": {"method": "r²SCAN+rVV10", "program": "our DFT code", "energy_above_hull_meV_per_atom": 104, "magnetic_order": "none"}, "notes_on_the_results": {"notes": ["Part of La 5d lies far down, among the s bands, which pull its lower mark down to −9.3 eV, and can pull its centre too, which comes out at −2.97 eV, so neither is given as a value.", "Part of Sn 5p lies far down, among the s bands, which pull its lower mark down to −10.0 eV, and can pull its centre too, which comes out at −3.82 eV, so neither is given as a value."]}, "run_times": {"this_property": ["Our DFT code, r²SCAN+rVV10 single point with density of states (12 atoms, 147 k-points, 845-point k-mesh for the density of states): 44 s on 16 vCPUs (AMD EPYC)."]}}